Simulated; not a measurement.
{"formula": "Li2CaMnI6", "space_group": "R3", "property": "magnetic ground state among collinear orders", "method": {"name": "r²SCAN+U+rVV10 (U = 1.7 eV on Mn)", "program": "dft", "known_error": "On oxides and halides with a U in our tests, it told rightly whether a magnet has a net moment or is an antiferromagnet in 158 of 184, missed measured ordered moments by 0.3 μB on average, and gave an order to 10 of 11 that really have none. Its competing phases and elements may have used any of our builds. Put on one zero, their energies agreed within 0.13 meV per atom in nine of ten, but about one magnetic run in fifty ended in another state."}, "notes": ["The moments are spins alone, and a site's is that within a sphere whose radius is about 0.4 of its atom's shortest bond.", "The values with spin–orbit coupling rest on a further run, with no atom moved and the spins started along c. All the others leave it out.", "In our tests on five chlorides and bromides, the gap in r²SCAN with a U was up to 1.5 eV too narrow.", "With spin–orbit coupling a gap in r²SCAN+U+rVV10 is usually too narrow, so it needn't be nearer the real one than the gap without."], "caution": "Some of these results are doubtful; see the notes after them.", "structure": {"cell": {"a": 7.429, "c": 20.612}, "sites": [["Li", "3a", 0, 0, 0], ["Li", "3a", 0, 0, 0.4981], ["Ca", "3a", 0, 0, 0.1836], ["Mn", "3a", 0, 0, 0.6823], ["I", "9b", 0.0046, 0.3358, 0.7557], ["I", "9b", 0.0152, 0.6959, 0.594]], "relaxed_in": "r²SCAN+U+rVV10 (U = 1.7 eV on Mn)", "starting_structure": "a calculated one from the Alexandria database"}, "values": {"magnetic_order": "antiferromagnetic", "kind_of_order_is_decided_in_this_method": false, "net_moment_μB_per_formula_unit": 0.0, "site_moments_μB": {"Mn": [4.63, -4.63]}, "with_spin_orbit": {"sizes_of_spin_moments_μB": {"Mn": 4.63}}, "without_it_on_the_same_k_points": {"sizes_of_spin_moments_μB": {"Mn": 4.63}}, "list_of_orders": [{"order": "the ground state's order (spins opposed in none of the Mn–Mn pairs at 7.43 Å and all at 8.10 Å)", "energy_meV_per_magnetic_atom": -0.5}, {"order": "spins opposed in 2/3 of the Mn–Mn pairs at 7.43 Å and 2/3 at 8.10 Å", "energy_meV_per_magnetic_atom": -0.4}, {"order": "spins opposed in 2/3 of the Mn–Mn pairs at 7.43 Å and 1/3 at 8.10 Å", "energy_meV_per_magnetic_atom": -0.4}, {"order": "parallel spins", "energy_meV_per_magnetic_atom": 0}]}, "ground_state": {"method": "r²SCAN+U+rVV10", "program": "dft", "energy_above_hull_meV_per_atom": 36}, "notes_on_the_results": {"notes": ["By their coarse meshes of k-points, the list's energies can be several meV off.", "The magnetic order is undecided, since the lowest states are too close to rank with confidence. One of them has a net moment of 5.0 μB per formula unit, and the values are for another. Spins are parallel out to 7.43 Å, and opposed in all of the Mn–Mn pairs at 8.10 Å and in all at 10.99 Å. The spins form alternating (001) layers, 6.9 Å apart. With its spins parallel, the net moment is 5.00 μB per formula unit, which counts the spin outside the spheres too. The spins lie 7.4 Å or more apart and hardly couple, so they would be paramagnetic at all but the lowest temperatures.", "This is the lowest state found from four collinear starts. The list's distances and energies, per Mn, are from rougher runs with fewer k-points, on the structure relaxed from parallel spins. With the full k-points, and relaxed only where that promised a gain, this state lies 0.5 meV per Mn below parallel spins. Relaxing this order promised next to no gain, so its structure is the one to which the parallel start relaxed. In the rougher runs, an opposed order at −0.4 meV per Mn has a gap in r²SCAN+U+rVV10 that is 0.06 eV narrower than parallel spins'.", "The ground state's band edges weren't searched for again with spin–orbit coupling, so its gap with that may be too wide."]}}